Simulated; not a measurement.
{"material": "amorphous Si₇₄C₁₃N₁₃ at 2.398 g/cm³", "nominal_atomic_percent": {"C": 13.0, "N": 13.0, "Si": 74.0}, "how_its_cells_were_made": "Learned potentials (NEPs) cooled 6 melts of about 100 atoms (starting temperature 3100 to 3900 K) at 7.3 to 30 K/ps, at the stated density. Of several coolings of each, the amorphous one of lowest energy was annealed by the learned potential PET-MAD. The amorphous ones were 2 from NEP89 and 4 from the NEP fitted to PBEsol. VASP, in r²SCAN+rVV10 without spin, then relaxed each glass's atoms at 0 K. Springs hindered gas molecules from forming while it was hot. The density is an input. So fast a quench leaves far more dangling bonds than a real film has, and the composition may really crystallise or unmix.", "cell": "Number 1 of 6. One cell's values scatter about the glass's.", "atoms_in_the_cell": {"C": 13, "N": 12, "Si": 72}, "structure": {"method": "A learned potential's quench, last relaxed in r²SCAN+rVV10 by our DFT code.", "cubic_cell_side_angstrom": 11.756, "positions_angstrom": {"C": [[9.88, 9.74, 0.14], [2.68, 1.92, 0.15], [8.85, 10.25, 11.17], [0.18, 10.51, 6.25], [2.08, 9.49, 8.54], [10.78, 9.47, 9.06], [1.14, 9.57, 11.31], [1.65, 10.59, 0.46], [4.17, 4.32, 10.61], [3.71, 0.62, 9.27], [1.01, 4.34, 11.49], [3.99, 9.62, 10.5], [2.49, 6.92, 10.74]], "N": [[0.05, 3.81, 6.75], [11.75, 1.52, 11.35], [1.83, 2.89, 9.03], [0.48, 5.41, 9.02], [2.16, 1.27, 6.61], [8.17, 10.8, 8.29], [0.77, 0.28, 8.78], [10.92, 2.85, 9.37], [11.26, 7.1, 11.15], [9.86, 0.57, 9.55], [11.65, 1.55, 4.82], [0.44, 0.53, 2.15]], "Si": [[3.92, 5.85, 3.93], [5.42, 9.86, 7.41], [6.79, 11.21, 3.59], [2.99, 2.94, 1.73], [8.45, 11.52, 6.73], [3.75, 6.36, 7.49], [11.29, 3.22, 11.17], [5.74, 3.67, 9.68], [0.34, 7.0, 4.33], [7.23, 3.61, 3.8], [8.41, 6.59, 9.5], [7.09, 10.89, 11.35], [9.4, 4.07, 0.38], [0.82, 10.55, 2.22], [4.06, 0.87, 11.23], [10.01, 7.92, 8.09], [6.28, 11.47, 5.85], [9.66, 6.42, 11.64], [0.47, 10.36, 8.16], [7.65, 2.92, 10.93], [3.58, 10.52, 0.34], [4.77, 9.69, 3.68], [8.93, 8.24, 5.97], [9.17, 2.14, 9.16], [0.82, 6.0, 10.64], [2.46, 3.35, 10.66], [3.16, 6.86, 0.82], [2.18, 1.28, 8.38], [5.42, 7.63, 4.67], [5.83, 5.18, 2.58], [10.76, 2.83, 5.73], [5.63, 9.05, 11.16], [5.43, 1.82, 6.47], [6.32, 1.27, 0.36], [11.43, 1.11, 9.74], [9.56, 4.3, 4.17], [11.24, 8.91, 10.88], [10.19, 9.62, 1.99], [2.39, 8.73, 10.26], [1.18, 0.81, 0.59], [10.61, 3.47, 2.31], [5.82, 7.41, 7.04], [9.33, 11.17, 3.5], [3.96, 6.05, 9.83], [0.8, 5.29, 5.99], [6.64, 11.19, 9.01], [3.72, 1.51, 3.42], [0.4, 3.78, 8.45], [3.32, 2.31, 5.68], [7.01, 3.5, 6.19], [5.36, 1.46, 8.72], [2.08, 8.04, 7.34], [10.09, 10.29, 5.61], [4.73, 8.54, 1.53], [6.67, 7.4, 2.61], [1.06, 0.35, 5.53], [3.09, 4.73, 5.86], [0.24, 6.65, 7.78], [9.05, 7.5, 2.1], [6.14, 7.27, 9.77], [4.31, 4.72, 0.77], [9.77, 6.69, 4.23], [3.7, 10.46, 8.85], [1.25, 9.05, 5.4], [8.82, 2.11, 6.86], [9.41, 10.66, 9.45], [10.99, 1.26, 3.17], [1.05, 4.25, 1.69], [1.87, 6.26, 2.67], [2.46, 10.73, 4.04], [6.08, 1.57, 2.82], [6.89, 5.24, 8.0]]}}, "density": {"method": "It's an input.", "g_per_cm3": 2.4}, "pressure": {"method": "The static pressure at that density, in r²SCAN+rVV10 by our DFT code.", "known_error": "It was within 1.5 GPa of VASP's in 19 films. It depends on the quench, and isn't a prediction of a deposited film's stress.", "gpa": -4.3}, "thermal_conductivity": {"method": "Calculated by the harmonic theory of Allen and Feldman, in r²SCAN+rVV10 without spin, by our plane-wave PAW DFT code. That relaxed the cell's atoms again at its volume, to 0.003 eV/Å, and found its force constants by perturbation theory, at 500 eV and the k-point (¼, ¼, ¼). They were interpolated to 4×4×4 wavevectors. The long-ranged forces of the Born charges are left out in this cell, where the filled and empty levels at that k-point, which may be a defect's, lie within 0.5 eV, and the levels there are smeared by 0.05 eV. A mode's diffusivity sums its couplings to the others by the heat flux, and we gave that sum's delta function a Gaussian's standard deviation of 1.3 meV, which is four spacings of the lower half of the modes. The modes have Bose–Einstein statistics, and the structure is frozen at every temperature. Anharmonicity, the long free paths of sound waves, any electrons' heat and a film's interfaces are left out.", "known_error": "It failed its check, and can read far too low. For 17 films of silicon nitride, silicon and carbon at room temperature, it gave a median 0.7 of the measured value, and 0.4 to 1.0 for eight in ten. It told them apart no better than one constant does. Hydrogenated silicon came out at a third of the measured value, and a bulk diamond-like carbon at under a tenth. Three carbon films read 0.8 to 1.5 at room temperature, and 0.4 to 0.9 at 100 K.", "cautions": ["Some of these results are doubtful; see the notes after them."], "at_300_k_w_per_m_k": 0.779, "along_x_y_and_z_at_300_k_w_per_m_k": [0.752, 0.825, 0.759], "by_temperature_w_per_m_k": {"100 K": 0.42, "150 K": 0.584, "200 K": 0.681, "250 K": 0.741, "300 K": 0.779, "400 K": 0.821, "500 K": 0.843, "600 K": 0.856}, "notes_on_the_results": {"cautions": ["In this cell, halving or doubling the Gaussian changes the value at 100 K by 16%."]}}, "run_times": ["r²SCAN+rVV10 relaxation, perturbation theory and Allen–Feldman sums in our DFT code (97 atoms): 631 s on 16 vCPUs (AMD EPYC)."]}